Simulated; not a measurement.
{"material": "amorphous SiO₂/largely crystalline HfO₂ with an oxide layer of 50% Sr and 50% V", "family": "dipole layers between amorphous silica and largely crystalline hafnia", "design": {"dopant": "V", "codopant": "Sr", "share": 50}, "added_cations_1e14_per_cm2": {"Sr": 3.63, "V": 3.63}, "method": "Learned potentials made this structure. NEP89 quenched the two films, and PET-MAD relaxed them, and then, with every mass set to 25 u, melted the middle of the stack at 5000 K, held it at 3200 K for 4.5 ps, cooled it to 1400 K in 9 ps and then to 100 K, and relaxed it. r²SCAN at 500 eV (PAW, Γ point, dipole correction) then relaxed it for up to 12 steps, towards 0.12 eV/Å. Atoms tagged 0 stayed where the potentials put them, and those tagged 2 moved as one body. The undoped stacks' and crystalline oxides' values were calculated beforehand in the DFT code, with the same PAW files. A threshold shift is the vacuum step of a blank, which is the same stack with a layer of HfO₂, less this stack's.", "check_against_measurements": "This method missed its check: for six elements, differences between mean shifts were 0.32 V off, where 0.25 was allowed and predicting no change gives 0.44. That supports a large change's direction, and not its size. The other quantities are unchecked. Measured with Sr alone, in other stacks: the most negative of five caps of unknown dose (Kirsch et al., Applied Physics Letters, 2008), whose shifts were 0.25 to 0.6 V in size (Sivasubramani et al., VLSI Symposium 2007). No measured shift was compared for V.", "limits": "There is no silicon channel, gate metal or fixed charge, and the layer was put at the interface by hand. The potentials have no explicit long-range electrostatics. PET-MAD's energies favour large dipoles more than r²SCAN's do, so it probably exaggerates differences between layers. The slab's free faces can set its gap. The melt's height is fixed by an assumed volume for each oxide, which the added thickness mostly repeats.", "note": "This is one small glass. Its step scatters from glass to glass by 0.6 to 1.2 V, depending on the layer, so only the mean of many is a prediction. A state's shares are as the DFT code divides it among the atoms, and another division would give other shares.", "zero_of_the_shifts": "The blank only adds HfO₂ to HfO₂, which should shift nothing, yet its vacuum step lies 0.26 ± 0.05 V from that of the stack with no layer, for an unknown cause. So the zero of these shifts is unsure by about that much, and those from the blank were mostly more negative than the measured ones.", "threshold_shift_of_all_cells_V": {"mean": -0.648, "standard_error": 0.08, "cells": 126, "mean_from_the_stack_with_no_layer": -0.387}, "r2SCAN": {"vacuum_step_hafnia_less_silica_eV": -0.058, "slab_gap_eV": 2.062, "highest_filled_state_shares": {"O": 0.95, "Si": 0.0, "Hf": 0.05, "V": 0.0, "Sr": 0.0}, "lowest_empty_state_shares": {"O": 0.25, "Si": 0.0, "Hf": 0.06, "V": 0.69, "Sr": 0.0}, "threshold_shift_V": -1.53, "largest_force_left_eV_per_angstrom": 0.059, "dopants": {"Sr": {"effective_coordination_number": 5.59, "oxygen_bond_angstrom": 2.512, "share_of_its_oxygens_on_Si": 0.41, "share_of_its_oxygens_on_Hf": 0.59}, "V": {"effective_coordination_number": 4.04, "oxygen_bond_angstrom": 1.727, "share_of_its_oxygens_on_Si": 0.0, "share_of_its_oxygens_on_Hf": 0.88}}, "Si_O_Si_bridges": 46, "oxygens_on_one_Si": 5, "O_O_bonds": 0}, "structure_from_the_learned_potentials": {"cell_angstrom": [10.5, 10.5, 29.0], "elements": "O Si O O Si O O O O O O O Si Si O O Si Si O O Si O O O O O O Si Si O Si Si O Si Si Si O Si O O O Si Si O O O O O Si Si O O Si Si O O O O O O Si O O O O Si O O O O Si O O O O Hf O O Hf O O O O O O O Hf O O O O O O Hf O O O O Hf O O O Hf Hf O O Hf Hf O O O O O O O O Hf O Hf O Hf Hf O Hf O Hf O Hf O Hf Hf O Hf O O Hf O Hf Hf O O Hf O Hf O V O O O V O O Sr O O V O O Sr Sr V O O O O Sr", "tags": "1110101000100111000001001001111110110001010111110001001000010100101100101222221122111122212121221122121111222111111212221222212121112121222112111111111111111111111111", "positions_angstrom": [[2.088, 5.477, 9.762], [1.738, 8.252, 11.637], [7.094, 1.46, 11.964], [10.174, 3.996, 5.038], [5.623, 1.886, 11.455], [6.128, 1.006, 5.516], [5.526, 1.754, 9.857], [4.032, 7.667, 8.139], [0.287, 7.834, 7.354], [8.171, 8.088, 7.704], [4.429, 0.951, 12.038], [9.475, 1.37, 5.429], [5.433, 10.312, 6.41], [3.25, 4.41, 9.307], [9.701, 8.426, 9.697], [3.634, 5.953, 17.911], [9.619, 8.668, 8.104], [2.504, 10.096, 6.672], [2.319, 4.42, 5.417], [2.261, 8.677, 5.87], [0.765, 8.012, 5.81], [6.985, 6.916, 9.804], [1.303, 0.606, 6.299], [10.314, 9.224, 5.199], [8.377, 7.284, 11.929], [5.412, 8.695, 6.093], [7.575, 3.194, 5.34], [1.982, 5.517, 13.044], [4.006, 9.887, 11.886], [4.643, 4.759, 10.038], [7.347, 6.162, 11.219], [8.409, 0.935, 11.121], [10.314, 4.098, 9.618], [4.936, 7.294, 6.835], [4.854, 4.847, 11.639], [1.217, 4.231, 10.403], [6.409, 2.52, 7.642], [6.594, 1.3, 8.704], [6.242, 6.45, 7.282], [2.395, 3.139, 9.961], [8.523, 5.543, 8.262], [9.238, 8.48, 11.241], [10.264, 0.127, 6.083], [7.988, 1.07, 9.52], [1.101, 4.4, 12.015], [2.371, 9.723, 12.064], [5.886, 6.036, 12.003], [4.612, 9.166, 13.204], [9.132, 2.937, 5.747], [0.816, 5.0, 5.67], [6.099, 10.469, 7.893], [2.045, 8.094, 10.059], [6.217, 2.586, 6.017], [9.75, 4.507, 8.136], [9.032, 5.039, 15.057], [9.269, 3.171, 7.351], [0.504, 5.069, 7.268], [4.152, 6.164, 5.959], [0.719, 6.55, 5.106], [4.292, 9.303, 10.367], [3.755, 4.588, 6.189], [3.531, 4.876, 12.534], [2.544, 9.824, 8.264], [3.454, 4.271, 7.753], [0.169, 8.519, 12.047], [7.463, 6.754, 8.275], [5.426, 3.363, 12.112], [8.455, 9.843, 11.524], [3.888, 0.28, 6.269], [4.923, 3.544, 5.691], [3.279, 8.697, 9.19], [9.679, 10.195, 7.546], [3.869, 0.645, 20.251], [2.666, 2.336, 21.942], [10.44, 2.328, 22.137], [4.07, 7.577, 22.432], [2.698, 0.579, 23.893], [7.95, 0.58, 23.893], [2.269, 5.931, 16.354], [5.872, 8.781, 16.019], [10.434, 5.824, 22.141], [7.944, 4.079, 23.908], [0.962, 5.765, 19.621], [3.571, 3.945, 20.241], [7.017, 3.169, 15.046], [8.358, 3.066, 17.242], [9.317, 4.075, 22.432], [2.694, 4.076, 23.902], [0.259, 0.573, 23.952], [7.971, 7.11, 15.991], [2.657, 5.822, 21.945], [3.56, 7.553, 20.368], [7.907, 5.822, 21.946], [5.38, 7.009, 17.081], [7.917, 2.338, 21.946], [10.441, 9.323, 22.133], [0.701, 7.168, 16.265], [3.072, 2.26, 17.886], [1.408, 2.327, 23.524], [7.947, 7.575, 23.897], [1.428, 8.521, 18.607], [5.505, 7.582, 23.962], [9.764, 6.877, 14.876], [0.945, 9.214, 16.676], [1.436, 0.267, 19.745], [9.021, 4.382, 20.175], [4.07, 4.079, 22.432], [6.659, 2.33, 23.529], [5.186, 9.327, 22.14], [7.433, 8.324, 18.238], [9.673, 9.614, 17.711], [3.675, 7.427, 15.877], [9.379, 7.659, 20.242], [4.842, 8.666, 18.598], [9.43, 1.921, 14.762], [0.255, 7.576, 23.957], [2.925, 5.761, 19.819], [5.51, 0.579, 23.954], [9.322, 7.573, 22.429], [5.503, 4.079, 23.961], [7.984, 9.106, 16.456], [4.076, 0.58, 22.428], [2.695, 7.575, 23.899], [6.654, 5.828, 23.532], [5.191, 2.331, 22.139], [4.051, 9.277, 15.093], [5.183, 5.83, 22.146], [10.254, 9.454, 19.669], [2.664, 9.326, 21.944], [8.04, 6.182, 19.753], [7.677, 4.991, 16.517], [9.319, 0.498, 20.325], [1.407, 9.323, 23.524], [6.54, 7.515, 20.498], [7.916, 9.326, 21.945], [2.416, 2.103, 19.88], [0.253, 4.074, 23.958], [9.327, 0.575, 22.427], [6.657, 9.327, 23.526], [7.477, 0.566, 16.193], [6.646, 5.762, 18.282], [1.403, 5.823, 23.528], [3.042, 9.995, 17.357], [3.057, 9.387, 19.596], [9.663, 9.009, 15.171], [8.125, 2.105, 15.786], [2.391, 7.03, 12.428], [3.831, 1.08, 15.342], [0.486, 6.101, 13.604], [2.764, 1.075, 16.707], [6.586, 10.48, 19.773], [8.014, 4.754, 11.226], [4.66, 3.592, 14.573], [2.039, 9.34, 14.95], [0.665, 3.062, 19.355], [6.352, 8.884, 19.481], [1.094, 4.599, 17.315], [1.122, 0.898, 16.328], [9.252, 3.752, 12.91], [0.336, 0.222, 13.557], [0.079, 4.596, 18.759], [9.194, 5.541, 18.008], [9.722, 1.604, 11.699], [5.757, 5.431, 15.894], [2.461, 4.995, 14.629], [7.836, 2.109, 19.552]]}, "structure_after_r2SCAN": {"cell_angstrom": [10.5, 10.5, 29.0], "elements": "O Si O O Si O O O O O O O Si Si O O Si Si O O Si O O O O O O Si Si O Si Si O Si Si Si O Si O O O Si Si O O O O O Si Si O O Si Si O O O O O O Si O O O O Si O O O O Si O O O O Hf O O Hf O O O O O O O Hf O O O O O O Hf O O O O Hf O O O Hf Hf O O Hf Hf O O O O O O O O Hf O Hf O Hf Hf O Hf O Hf O Hf O Hf Hf O Hf O O Hf O Hf Hf O O Hf O Hf O V O O O V O O Sr O O V O O Sr Sr V O O O O Sr", "tags": "1110101000100111000001001001111110110001010111110001001000010100101100101222221122111122212121221122121111222111111212221222212121112121222112111111111111111111111111", "positions_angstrom": [[2.062, 5.444, 9.73], [1.673, 8.265, 11.617], [7.095, 1.504, 11.92], [10.174, 3.996, 5.038], [5.601, 1.894, 11.441], [6.128, 1.006, 5.516], [5.518, 1.751, 9.843], [4.032, 7.667, 8.139], [0.287, 7.834, 7.354], [8.171, 8.088, 7.704], [4.436, 0.927, 12.026], [9.475, 1.37, 5.429], [5.433, 10.312, 6.41], [3.259, 4.406, 9.303], [9.673, 8.404, 9.696], [3.061, 5.733, 17.64], [9.619, 8.668, 8.104], [2.504, 10.096, 6.672], [2.319, 4.42, 5.417], [2.261, 8.677, 5.87], [0.765, 8.012, 5.81], [7.007, 6.975, 9.811], [1.303, 0.606, 6.299], [10.314, 9.224, 5.199], [8.351, 7.272, 11.995], [5.412, 8.695, 6.093], [7.575, 3.194, 5.34], [1.832, 5.471, 12.964], [3.943, 9.886, 11.851], [4.633, 4.794, 10.038], [7.302, 6.167, 11.21], [8.376, 0.916, 11.071], [10.3, 4.048, 9.596], [4.936, 7.294, 6.835], [4.81, 4.866, 11.652], [1.217, 4.17, 10.343], [6.409, 2.52, 7.642], [6.594, 1.3, 8.704], [6.242, 6.45, 7.282], [2.42, 3.109, 9.922], [8.523, 5.543, 8.262], [9.179, 8.48, 11.225], [10.264, 0.127, 6.083], [7.991, 1.056, 9.477], [1.072, 4.31, 11.94], [2.301, 9.751, 11.979], [5.86, 6.049, 11.997], [4.462, 9.103, 13.153], [9.132, 2.937, 5.747], [0.816, 5.0, 5.67], [6.099, 10.469, 7.893], [2.022, 8.066, 10.044], [6.217, 2.586, 6.017], [9.75, 4.507, 8.136], [8.585, 5.055, 14.655], [9.269, 3.171, 7.351], [0.504, 5.069, 7.268], [4.152, 6.164, 5.959], [0.719, 6.55, 5.106], [4.268, 9.299, 10.343], [3.755, 4.588, 6.189], [3.458, 4.926, 12.492], [2.544, 9.824, 8.264], [3.454, 4.271, 7.753], [0.1, 8.533, 12.024], [7.463, 6.754, 8.275], [5.339, 3.36, 12.089], [8.352, 9.82, 11.478], [3.888, 0.28, 6.269], [4.923, 3.544, 5.691], [3.257, 8.684, 9.185], [9.679, 10.195, 7.546], [3.316, 0.472, 19.972], [2.1, 2.142, 21.656], [9.875, 2.134, 21.851], [3.504, 7.383, 22.147], [2.133, 0.385, 23.608], [7.384, 0.386, 23.608], [1.683, 5.786, 16.117], [5.4, 8.611, 15.891], [9.868, 5.63, 21.856], [7.378, 3.884, 23.622], [0.42, 5.563, 19.31], [3.037, 3.752, 19.968], [6.617, 3.115, 14.909], [8.044, 3.022, 17.006], [8.751, 3.88, 22.147], [2.128, 3.882, 23.617], [-0.306, 0.379, 23.666], [7.622, 7.055, 15.689], [2.092, 5.628, 21.659], [3.021, 7.349, 20.084], [7.342, 5.628, 21.661], [4.802, 6.814, 16.881], [7.351, 2.144, 21.661], [9.875, 9.128, 21.848], [0.166, 7.073, 15.956], [2.59, 2.118, 17.628], [0.842, 2.133, 23.239], [7.381, 7.381, 23.612], [0.939, 8.336, 18.334], [4.94, 7.388, 23.676], [9.315, 6.892, 14.418], [0.451, 9.049, 16.436], [0.894, 0.086, 19.474], [8.489, 4.202, 19.845], [3.504, 3.884, 22.146], [6.093, 2.136, 23.244], [4.621, 9.133, 21.855], [6.987, 8.209, 18.033], [9.192, 9.46, 17.462], [3.14, 7.29, 15.672], [8.858, 7.47, 19.979], [4.352, 8.482, 18.372], [9.051, 1.896, 14.558], [-0.31, 7.382, 23.671], [2.371, 5.561, 19.565], [4.944, 0.384, 23.669], [8.756, 7.379, 22.144], [4.937, 3.884, 23.675], [7.531, 8.993, 16.233], [3.51, 0.386, 22.143], [2.129, 7.381, 23.614], [6.088, 5.634, 23.247], [4.626, 2.137, 21.854], [3.629, 9.137, 14.964], [4.618, 5.636, 21.86], [9.733, 9.275, 19.424], [2.099, 9.132, 21.658], [7.503, 6.035, 19.472], [7.28, 4.976, 16.184], [8.757, 0.301, 20.032], [0.841, 9.129, 23.239], [6.015, 7.336, 20.244], [7.351, 9.132, 21.659], [1.863, 1.92, 19.612], [-0.313, 3.88, 23.673], [8.761, 0.381, 22.141], [6.091, 9.133, 23.241], [7.078, 0.5, 16.009], [6.119, 5.619, 17.992], [0.837, 5.628, 23.243], [2.598, 9.858, 17.139], [2.545, 9.197, 19.34], [9.224, 8.985, 14.894], [7.75, 2.038, 15.597], [2.246, 7.018, 12.431], [3.373, 0.937, 15.117], [0.289, 5.998, 13.463], [2.289, 0.921, 16.474], [5.999, 10.351, 19.526], [7.972, 4.769, 11.129], [4.271, 3.427, 14.489], [1.626, 9.218, 14.743], [0.134, 2.882, 19.036], [5.862, 8.735, 19.25], [0.46, 4.435, 16.958], [0.642, 0.752, 16.088], [9.216, 3.692, 12.769], [0.095, 0.226, 13.53], [-0.492, 4.409, 18.459], [8.667, 5.48, 17.736], [9.723, 1.547, 11.586], [5.349, 5.393, 15.583], [2.178, 4.795, 14.488], [7.288, 1.941, 19.262]]}, "run_times": ["melt and quench of 2 cells with the learned potential PET-MAD, 64 runs (166 atoms): 2,007 to 5,670 s each on 4 vCPUs (AMD EPYC, Intel Xeon).", "r²SCAN relaxation, 128 runs (166 atoms): 115 to 1,144 s each on 16 vCPUs (AMD EPYC, Intel Xeon).", "HSE06 single point, 4 runs (166 atoms): 723 to 1,045 s each on 16 vCPUs (AMD EPYC, Intel Xeon)."]}